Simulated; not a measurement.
{"formula": "AlTa3(PO4)6", "space_group": "R3", "property": "dielectric response", "method": {"name": "r²SCAN perturbation theory, at 0 K", "program": "dft", "known_error": "In our tests against measurements, in r²SCAN, electronic permittivities under 5, in transition metals' compounds, were typically 10% off (4 crystals), and static ones under 20 were 4% off (85, mostly measured at room temperature)."}, "notes": ["The indices and the reflectance, at normal incidence, hold well below the gap and above the vibrations, and the polarisability is by Clausius and Mossotti's relation. A single permittivity is a mean over directions, and the single index and the reflectance follow from the mean electronic permittivity. The principal indices are listed lowest first, and the birefringence is their spread.", "Tensors have x along a and y in the plane of a and b, and a Born tensor is that of the atom at its site's listed position, with a row for each direction of the field. An element's sites are numbered in the structure's order.", "The listed frequencies are harmonic, at Γ and transverse, with each degenerate set given once. Stability away from Γ wasn't calculated.", "The static permittivity is for a cell that keeps its shape, so it leaves out any part from a piezoelectric strain.", "The values leave out spin–orbit coupling.", "The remaining notes are on the crystal's structure and ground state.", "In a wide-gap oxide of Ti, V, Nb, Ta, Mo or W, the gap in r²SCAN is typically 0 to 15% below the measured edge of absorption, by our tests."], "values": {"static_permittivity": 9.05, "electronic_permittivity": 2.99, "ionic_permittivity": 6.06, "refractive_index": 1.73, "principal_refractive_indices": [1.709, 1.739, 1.739], "birefringence": 0.03, "reflectance_below_the_gap": 0.071, "electronic_polarisability_Å3_per_formula_unit": 44.7, "static_permittivity_tensor": [[9.15, 0, 0], [0, 9.15, 0], [0, 0, 8.84]], "electronic_permittivity_tensor": [[3.02, 0, 0], [0, 3.02, 0], [0, 0, 2.92]], "born_charges_e": [{"site": "Al", "mean": 3.77, "tensor": [[3.8, 0.16, 0], [-0.16, 3.8, 0], [0, 0, 3.71]]}, {"site": "Ta1", "mean": 6.82, "tensor": [[7.07, 0.16, 0], [-0.16, 7.07, 0], [0, 0, 6.34]]}, {"site": "Ta2", "mean": 6.56, "tensor": [[6.64, -0.54, 0], [0.54, 6.64, 0], [0, 0, 6.4]]}, {"site": "Ta3", "mean": 6.88, "tensor": [[6.77, 0.26, 0], [-0.26, 6.77, 0], [0, 0, 7.1]]}, {"site": "P1", "mean": 4.48, "tensor": [[4.77, -0.07, 0.1], [-0.12, 4.71, 0.92], [1.16, 1.1, 3.95]]}, {"site": "P2", "mean": 4.45, "tensor": [[4.64, -0.82, 0.43], [-0.68, 4.22, 0.15], [0.97, 0.07, 4.48]]}, {"site": "O1", "mean": -2.33, "tensor": [[-1.36, 0.82, 0.44], [1.3, -3.95, -1.3], [0.68, -1.4, -1.69]]}, {"site": "O2", "mean": -2.09, "tensor": [[-1.51, 0.97, 0.86], [0.66, -2.27, -1.3], [0.55, -1.29, -2.49]]}, {"site": "O3", "mean": -2.36, "tensor": [[-2.23, 1.43, -0.82], [1.61, -3.08, 1.07], [-1.13, 1.58, -1.77]]}, {"site": "O4", "mean": -1.71, "tensor": [[-1.38, 0.26, -0.31], [0.26, -1.83, 0.53], [-0.39, 0.47, -1.93]]}, {"site": "O5", "mean": -2.18, "tensor": [[-2.92, -0.05, -1.96], [-0.05, -1.12, 0.01], [-1.39, 0.16, -2.51]]}, {"site": "O6", "mean": -2.18, "tensor": [[-1.36, -0.61, -0.6], [-0.81, -2.44, -1.43], [-0.85, -1.47, -2.75]]}, {"site": "O7", "mean": -2.29, "tensor": [[-4.07, 0.5, -1.39], [0.34, -1.11, 0.06], [-1.57, 0.09, -1.7]]}, {"site": "O8", "mean": -1.78, "tensor": [[-1.41, -0.42, -0.25], [-0.49, -2.48, -0.53], [-0.4, -0.62, -1.44]]}], "infrared_active_frequencies_cm-1": [48, 56, 114, 118, 130, 137, 139, 152, 155, 166, 183, 185, 192, 214, 216, 235, 246, 256, 264, 270, 292, 294, 309, 309, 323, 328, 349, 366, 380, 388, 389, 415, 422, 429, 449, 449, 455, 458, 543, 563, 568, 569, 583, 595, 596, 601, 637, 639, 662, 668, 938, 951, 952, 958, 967, 981, 1074, 1080, 1089, 1137, 1187, 1217, 1221, 1221, 1229, 1331], "permittivity_that_each_adds": [0.0, 0.01, 0.0, 0.01, 0.03, 0.05, 0.06, 0.15, 0.17, 0.0, 0.28, 0.0, 0.05, 0.15, 0.02, 0.23, 0.29, 0.16, 0.27, 0.36, 0.13, 0.19, 0.01, 0.27, 0.1, 0.14, 0.82, 0.35, 0.11, 0.21, 0.03, 0.01, 0.0, 0.07, 0.01, 0.01, 0.0, 0.02, 0.0, 0.0, 0.0, 0.0, 0.01, 0.0, 0.0, 0.0, 0.05, 0.0, 0.01, 0.0, 0.57, 0.07, 0.29, 0.02, 0.06, 0.08, 0.01, 0.01, 0.01, 0.0, 0.0, 0.03, 0.08, 0.0, 0.01, 0.0], "other_optical_frequencies_cm-1": [], "highest_polar_longitudinal_frequency_cm-1": 1335}, "structure": {"cell": {"a": 8.584, "c": 22.076}, "sites": [["Al", "3a", 0, 0, 0.0004], ["Ta", "3a", 0, 0, 0.2169], ["Ta", "3a", 0, 0, 0.4994], ["Ta", "3a", 0, 0, 0.7151], ["P", "9b", 0.0045, 0.7272, 0.1042], ["P", "9b", 0.0144, 0.296, 0.6083], ["O", "9b", 0.0183, 0.1975, 0.265], ["O", "9b", 0.0324, 0.2005, 0.5517], ["O", "9b", 0.0357, 0.8303, 0.7633], ["O", "9b", 0.0415, 0.844, 0.0501], ["O", "9b", 0.1641, 0.6927, 0.8294], ["O", "9b", 0.1668, 0.4674, 0.329], ["O", "9b", 0.1645, 0.6966, 0.1156], ["O", "9b", 0.1799, 0.4722, 0.6177]], "relaxed_in": "r²SCAN", "starting_structure": "a guess, made by putting other elements into another crystal's structure, and relaxing or resizing it with learned potentials"}, "ground_state": {"method": "r²SCAN", "program": "dft", "energy_above_hull_meV_per_atom": 0, "magnetic_order": "none"}, "notes_on_the_results": {"notes": ["Of the 6.06 that the ions add to the mean permittivity, 0.82 comes from the vibration at 349 cm⁻¹ (kinetic energy 71% O and 15% Al) and 0.57 from that at 938 cm⁻¹ (67% O and 33% P). The lowest vibration that adds 0.1 or more is at 152 cm⁻¹ (44% O, 35% Ta and 20% P), and adds 0.15. The polar vibrations' mean frequency, weighted by what each adds and taken over inverse squares, is 286 cm⁻¹. That leaves out those under 139 cm⁻¹, which together add only 0.10.", "The lowest optical vibration's kinetic energy is 86% O and 10% Ta, and the highest one's 64% O and 36% P."]}, "run_times": {"this_property": ["r²SCAN DFPT Γ-point phonons, permittivity and Born charges with their ground state (34 atoms, 25 k-points, further k-points of its own for the field's response): 94 s on 16 vCPUs (Intel Xeon)."]}}